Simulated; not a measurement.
{"formula": "Ba2NiIrIn4", "space_group": "Amm2", "property": "optical response and colour of a metal", "method": {"name": "r²SCAN", "program": "dft", "known_error": "In our tests on 21 metals, its reflectance near 633 nm missed the measured one by 4 percentage points in the median, but by 19 to 28 in copper, TiN and AuAl₂, and in an earlier test by 38 in VN."}, "notes": ["The spectrum is that of independent particles, without local fields or spin–orbit coupling. The free electrons' damping isn't calculated, but taken as 0.1 eV. The transitions between bands are smeared by 0.1 eV, and their lifetimes, which would smooth peaks and dips, are left out.", "A reflectance is a flat surface's at normal incidence, and the colour is that of its mirror reflection in daylight. They and ε are means over polarisations. The film is free-standing and has that mean ε, and the sunlight is AM1.5G. The sphere is far smaller than the wavelength, and a value for a range is a mean over photon energy. The dip is the lowest clear local minimum from 390 to 750 nm, and its place is only rough.", "The lowest plasmon is taken as the first energy at which ε₁ rises through zero with an ε₂ under 2, or under 5 if that zero is sharp. The strongest peak of energy loss can lie far higher. Over 8 eV ε₁ often grazes zero, so the plasmon can be many eV wide, and another zero could have counted. Its energy hasn't been tested against measurement."], "values": {"unscreened_plasma_energy_of_free_electrons_eV": 3.48, "least_unscreened_plasma_energy_over_polarisations_eV": 3.08, "polarisation_of_plasmon_and_onset": "along b", "lowest_plasmon_eV": 10.72, "interband_onset_eV": null, "reflectance_percent": {"450 nm": 48, "550 nm": 45, "633 nm": 53, "650 nm": 54}, "permittivity_at_633_nm": {"ε1": -4.1, "ε2": 13}, "dip_in_reflectance": {"wavelength_nm": 510, "reflectance_percent": 42}, "interband_ε2": {"0.5 eV": 61, "0.75 eV": 44, "1 eV": 31, "1.25 eV": 25, "1.5 eV": 21, "2 eV": 12, "3 eV": 11, "5 eV": 5.5}, "plasmonic_quality_−ε1/ε2_at_633_nm": 0.32, "colour_CIELAB": {"L*": 74, "a*": 7, "b*": 0, "C*": 7}, "sunlight_absorbed_by_an_opaque_piece_percent": 43, "daylight_through_a_10_nm_film_percent": 38, "width_of_hyperbolic_range_eV": 0.0, "absorption_of_a_small_sphere_in_water_um2_per_um3": {"400 to 700 nm": 21, "700 to 1350 nm": 6.5}, "mean_interband_ε2_from_800_to_2500_nm": 35}, "structure": {"cell": {"a": 7.938, "b": 4.471, "c": 11.756}, "sites": [["Ba", "2a", 0, 0, 0], ["Ba", "2b", 0.5, 0, 0.0937], ["Ni", "2a", 0, 0, 0.2659], ["Ir", "2b", 0.5, 0, 0.826], ["In", "4c", 0.1887, 0, 0.7152], ["In", "4c", 0.3019, 0, 0.3734]], "relaxed_in": "r²SCAN", "starting_structure": "a calculated one from the Open Quantum Materials Database"}, "ground_state": {"method": "r²SCAN", "program": "dft", "energy_above_hull_meV_per_atom": 52, "magnetic_order": "none"}, "notes_on_the_results": {"notes": ["The free electrons' plasma energy is 3.48 eV (3.4 along a, 3.9 along b and 3.1 along c). The plasmon is given for light polarised along b, where the crystal conducts best. That polarisation's ε₁ first rises through zero at 0.70 eV, but with an ε₂ of 42 that is too damped to count as a plasmon. The lowest zero that is sharp, or has little loss, is the plasmon at 10.72 eV.", "Up to 8 eV, the mean ε₂ of the transitions between bands has a local peak of 13 at 2.7 eV. For light polarised along b, the ε₂ of the transitions between bands is already over 1 at 0.3 eV, the lowest energy that is looked at, so no onset is given. A clear window, in which it stays under 1 just above the plasmon, is looked for only where the plasmon lies under 5 eV.", "At 633 nm, by axis, ε is −1.2 + 10i along a, −7.4 + 13i along b and −3.6 + 15i along c. Depending on the polarisation, it reflects 45% along a, 61% along b and 54% along c, a contrast of 16 points.", "The absorption of a small sphere of it in water has no strong, clear peak between 0.5 and 5 eV, but rises to 80 μm² per μm³ by 5 eV. The sphere's plasmon needs ε₁ near −3.5 and a small ε₂.", "From 2.04 eV to 2.83 eV, ε₁ is negative for one polarisation and positive for another, and that is the widest of several such stretches. But to count as hyperbolic it has to be larger in size than ε₂ in both, and no such range is 0.05 eV wide. Within that stretch it comes nearest at 2.27 eV, where ε is 2.6 + 11i along a, −2.4 + 9.1i along b and −1.8 + 11i along c."]}, "run_times": {"this_property": ["r²SCAN single point with independent-particle optics (8 atoms, 288 k-points, 144-point k-mesh for the optics, 133 bands, k·p interpolation between the k-points): 2.4 min on 4 vCPUs (AMD EPYC)."]}}